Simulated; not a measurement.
{"material": "amorphous Ga₀.₇La₀.₃O₁.₅ on monolayer WS₂", "family": "amorphous insulators on monolayer channels", "design": {"channel": "WS2", "host": "Ga", "guest": "La", "share": 0.3, "nitrogen": 0}, "what": "one cell of amorphous Ga₀.₇La₀.₃O₁.₅", "formula": "Ga31La13O66", "method": "Quenched from the melt with the learned potential PET-MAD, which also gave the vibrations, and relaxed with its cell in r²SCAN (our DFT code). The gap with vibrations is from one snapshot, so its difference from the gap at rest is noisy. A gap is at Γ. It passes over one filled level for every 20 anions, and up to as many empty ones that are spread over fewer than ten atoms. The optical permittivity is from r²SCAN in VASP.", "check_against_measurements": {"summary": "This method failed its check, against 20 barriers for holes by photoemission on MoS₂ and WS₂ of one or more layers. A change of insulator was 1.31 eV off (root mean square), where 0.5 was allowed and predicting no change gives 1.28. The values were 1.0 eV off, and the worst, one each of TiO₂ and ZnO, 2.5 eV. Three changes of channel on silica were 0.95 eV off, against 0.57. Six conduction edges by internal photoemission were from 0.4 eV too low to 1.4 eV too high. These figures are from before hydrogen was tethered to the anions in the melt. The channel's gap, which the barrier for electrons subtracts, is unchecked, as are the density, the permittivity and the bonds.", "properties": {}}, "caveats": ["By our own rule, a cell is partly crystallised if its cations' strongest Bragg peak is over half a perfect crystal's. Glassy ones have 0.15 to 0.4 of it, and some lie between.", "The hybrid's gaps of these glasses can miss those of real films by about 2 eV either way. Silica's is 9.9 eV against a measured 8.9 (Afanas'ev and Stesmans, 2000)."], "quench_ps": 14.1, "partly_crystallised": false, "density_g_cm3": 5.186, "optical_permittivity_zz": 3.49, "gap_ev": {"r2scan": 3.137, "hse06": 4.173, "dielectric_dependent_pbe0": 5.236, "dielectric_dependent_pbe0_with_vibrations": 4.715}, "cations": {"Ga": {"anions_around": 4.129, "median_bond_angstrom": 1.85}, "La": {"anions_around": 6.538, "median_bond_angstrom": 2.496}}, "largest_force_left_ev_angstrom": 0.057, "structure_from_learned_potential": {"lattice_angstrom": [[11.712, 0.0, 0.0], [0.0, 11.712, 0.0], [0.0, 0.0, 11.712]], "sites_fractional": [["Ga", 0.5986, 0.0051, 0.0541], ["O", 0.5773, 0.4767, 0.8388], ["O", 0.0986, 0.7272, 0.5039], ["Ga", 0.9937, 0.8173, 0.5769], ["O", 0.8694, 0.5093, 0.5127], ["O", 0.8542, 0.9853, 0.3207], ["O", 0.6025, 0.4501, 0.3544], ["La", 0.5444, 0.7139, 0.5224], ["O", 0.6662, 0.5919, 0.6353], ["O", 0.0357, 0.5903, 0.1506], ["O", 0.1147, 0.3939, 0.2498], ["O", 0.8752, 0.3049, 0.3538], ["O", 0.2516, 0.0571, 0.1349], ["O", 0.4636, 0.6686, 0.7173], ["La", 0.0583, 0.2902, 0.426], ["Ga", 0.8552, 0.073, 0.5969], ["La", 0.5714, 0.0746, 0.5771], ["O", 0.7972, 0.3861, 0.7179], ["Ga", 0.1168, 0.0227, 0.6914], ["Ga", 0.724, 0.8508, 0.9153], ["O", 0.5062, 0.8912, 0.603], ["Ga", 0.6511, 0.3606, 0.763], ["Ga", 0.7871, 0.8809, 0.418], ["O", 0.4526, 0.6566, 0.3552], ["La", 0.0911, 0.5542, 0.9313], ["O", 0.8727, 0.1583, 0.8873], ["O", 0.8334, 0.5313, 0.2425], ["O", 0.0486, 0.7551, 0.9708], ["O", 0.7477, 0.9804, 0.53], ["Ga", 0.9978, 0.8376, 0.8482], ["Ga", 0.376, 0.9604, 0.139], ["O", 0.3396, 0.8635, 0.8005], ["O", 0.0754, 0.1748, 0.99], ["O", 0.7053, 0.7246, 0.8312], ["Ga", 0.3664, 0.7105, 0.8331], ["Ga", 0.9414, 0.919, 0.2097], ["O", 0.3489, 0.3455, 0.7437], ["La", 0.8555, 0.5849, 0.6914], ["O", 0.5785, 0.3118, 0.6285], ["O", 0.642, 0.2529, 0.8813], ["O", 0.0361, 0.1807, 0.2274], ["Ga", 0.9691, 0.0542, 0.9535], ["Ga", 0.6263, 0.2908, 0.0354], ["O", 0.8725, 0.5892, 0.9894], ["O", 0.9177, 0.0209, 0.0968], ["Ga", 0.2257, 0.1507, 0.0081], ["Ga", 0.0805, 0.2958, 0.1247], ["Ga", 0.7026, 0.7655, 0.1966], ["La", 0.8184, 0.1671, 0.2322], ["O", 0.8691, 0.7781, 0.1861], ["Ga", 0.7282, 0.1201, 0.8484], ["O", 0.4257, 0.0805, 0.7203], ["O", 0.9937, 0.7487, 0.7209], ["Ga", 0.3537, 0.8751, 0.6374], ["Ga", 0.3331, 0.1523, 0.4198], ["Ga", 0.5315, 0.1151, 0.305], ["O", 0.0259, 0.4744, 0.7643], ["Ga", 0.3716, 0.3241, 0.1762], ["O", 0.3317, 0.7445, 0.5484], ["O", 0.2567, 0.5359, 0.0606], ["O", 0.9825, 0.3798, 0.0349], ["O", 0.5169, 0.0057, 0.1957], ["O", 0.7375, 0.1227, 0.6942], ["O", 0.4415, 0.0405, 0.4169], ["O", 0.4079, 0.2211, 0.2888], ["O", 0.8675, 0.9088, 0.8959], ["O", 0.9831, 0.9743, 0.6135], ["O", 0.4006, 0.4838, 0.5223], ["O", 0.224, 0.954, 0.6026], ["O", 0.447, 0.9688, 0.9969], ["O", 0.6462, 0.9944, 0.8954], ["O", 0.1878, 0.1191, 0.3877], ["Ga", 0.4515, 0.501, 0.3739], ["O", 0.2014, 0.6388, 0.308], ["La", 0.3885, 0.4568, 0.9126], ["La", 0.2424, 0.8089, 0.38], ["La", 0.9835, 0.5951, 0.3773], ["O", 0.1486, 0.1769, 0.6986], ["O", 0.6574, 0.1713, 0.3715], ["La", 0.4149, 0.6562, 0.1528], ["La", 0.9713, 0.2898, 0.7643], ["O", 0.3627, 0.4612, 0.2501], ["O", 0.6728, 0.8031, 0.3453], ["O", 0.3514, 0.2296, 0.5537], ["O", 0.8752, 0.7693, 0.4855], ["O", 0.1077, 0.4697, 0.4899], ["O", 0.2496, 0.6044, 0.8107], ["O", 0.4439, 0.651, 0.9538], ["Ga", 0.1806, 0.5278, 0.201], ["Ga", 0.3056, 0.1914, 0.7205], ["O", 0.4808, 0.3438, 0.062], ["O", 0.6244, 0.6325, 0.1643], ["La", 0.2166, 0.5809, 0.6011], ["O", 0.7258, 0.387, 0.1141], ["Ga", 0.6808, 0.5, 0.2283], ["O", 0.2457, 0.2915, 0.0816], ["Ga", 0.8755, 0.4742, 0.0994], ["Ga", 0.1374, 0.0638, 0.2494], ["La", 0.75, 0.3599, 0.4925], ["Ga", 0.5992, 0.623, 0.7784], ["O", 0.3357, 0.8275, 0.197], ["O", 0.9228, 0.2125, 0.5734], ["O", 0.0883, 0.9161, 0.2642], ["O", 0.6717, 0.8602, 0.0705], ["Ga", 0.4307, 0.3578, 0.6064], ["O", 0.305, 0.129, 0.8817], ["O", 0.6614, 0.1475, 0.0923], ["Ga", 0.947, 0.6975, 0.0769], ["Ga", 0.3987, 0.0024, 0.8536], ["O", 0.0732, 0.9793, 0.8424]]}, "structure_after_r2scan": {"lattice_angstrom": [[11.976, -0.167, -0.056], [-0.167, 11.758, -0.09], [-0.056, -0.09, 11.425]], "sites_fractional": [["Ga", 0.5931, 0.0046, 0.0544], ["O", 0.5744, 0.4751, 0.8412], ["O", 0.0972, 0.7221, 0.5038], ["Ga", 0.9909, 0.8107, 0.5732], ["O", 0.8639, 0.5093, 0.5233], ["O", 0.8542, 0.9878, 0.3221], ["O", 0.6193, 0.4379, 0.3512], ["La", 0.5536, 0.7223, 0.5255], ["O", 0.6653, 0.5937, 0.6379], ["O", 0.0443, 0.6148, 0.1671], ["O", 0.1157, 0.4017, 0.2519], ["O", 0.8826, 0.3093, 0.3535], ["O", 0.2469, 0.0544, 0.1293], ["O", 0.4645, 0.6673, 0.7167], ["La", 0.0642, 0.2844, 0.4298], ["Ga", 0.859, 0.066, 0.5963], ["La", 0.5795, 0.0713, 0.5869], ["O", 0.7916, 0.3821, 0.7261], ["Ga", 0.1155, 0.0228, 0.6869], ["Ga", 0.7207, 0.8559, 0.9144], ["O", 0.5071, 0.8949, 0.6136], ["Ga", 0.6462, 0.3588, 0.7659], ["Ga", 0.7889, 0.8788, 0.4158], ["O", 0.4834, 0.6437, 0.3593], ["La", 0.0972, 0.57, 0.9269], ["O", 0.8673, 0.1668, 0.9034], ["O", 0.8372, 0.5327, 0.2282], ["O", 0.0354, 0.7615, 0.9732], ["O", 0.749, 0.9666, 0.5396], ["Ga", 0.9863, 0.8426, 0.849], ["Ga", 0.3723, 0.9652, 0.1385], ["O", 0.3375, 0.8619, 0.7978], ["O", 0.0755, 0.1812, 0.9842], ["O", 0.7036, 0.7216, 0.8395], ["Ga", 0.3672, 0.7113, 0.831], ["Ga", 0.9352, 0.9179, 0.2074], ["O", 0.3541, 0.3435, 0.7509], ["La", 0.8481, 0.5809, 0.7121], ["O", 0.5754, 0.3052, 0.6274], ["O", 0.6372, 0.2456, 0.8777], ["O", 0.0406, 0.1851, 0.2276], ["Ga", 0.9664, 0.0599, 0.952], ["Ga", 0.6208, 0.283, 0.0344], ["O", 0.8788, 0.5825, 0.9806], ["O", 0.92, 0.0248, 0.0979], ["Ga", 0.2212, 0.1524, 0.0055], ["Ga", 0.0841, 0.302, 0.124], ["Ga", 0.6977, 0.7639, 0.1919], ["La", 0.8213, 0.1659, 0.2323], ["O", 0.8585, 0.7804, 0.1773], ["Ga", 0.7302, 0.1209, 0.8516], ["O", 0.4168, 0.0816, 0.7119], ["O", 0.9798, 0.7486, 0.721], ["Ga", 0.3544, 0.8829, 0.6327], ["Ga", 0.3347, 0.1504, 0.4207], ["Ga", 0.5345, 0.1176, 0.311], ["O", 0.0166, 0.4725, 0.775], ["Ga", 0.3758, 0.3192, 0.1762], ["O", 0.3368, 0.7556, 0.5344], ["O", 0.2517, 0.5379, 0.0626], ["O", 0.9884, 0.3851, 0.0331], ["O", 0.5127, 0.0083, 0.1985], ["O", 0.7492, 0.1262, 0.6944], ["O", 0.4453, 0.0476, 0.4277], ["O", 0.4131, 0.2196, 0.2916], ["O", 0.8601, 0.9178, 0.8885], ["O", 0.985, 0.9699, 0.606], ["O", 0.4103, 0.4765, 0.5196], ["O", 0.2216, 0.9522, 0.5998], ["O", 0.4437, 0.9754, 0.9945], ["O", 0.6444, 0.9953, 0.8923], ["O", 0.1928, 0.1121, 0.3841], ["Ga", 0.4747, 0.4898, 0.374], ["O", 0.2344, 0.6374, 0.3151], ["La", 0.3882, 0.4586, 0.92], ["La", 0.2247, 0.8222, 0.3794], ["La", 0.9746, 0.581, 0.384], ["O", 0.145, 0.1775, 0.6951], ["O", 0.6637, 0.1671, 0.3786], ["La", 0.4111, 0.6602, 0.1687], ["La", 0.9689, 0.2895, 0.772], ["O", 0.3859, 0.4584, 0.2448], ["O", 0.6704, 0.8062, 0.3432], ["O", 0.3349, 0.2385, 0.5524], ["O", 0.8811, 0.7676, 0.4678], ["O", 0.1067, 0.465, 0.4928], ["O", 0.2501, 0.6062, 0.7995], ["O", 0.4371, 0.6543, 0.959], ["Ga", 0.1764, 0.5381, 0.2051], ["Ga", 0.3, 0.1922, 0.7175], ["O", 0.4782, 0.3288, 0.0548], ["O", 0.625, 0.6275, 0.1583], ["La", 0.2355, 0.5827, 0.5792], ["O", 0.724, 0.3846, 0.104], ["Ga", 0.6858, 0.5005, 0.2226], ["O", 0.247, 0.2912, 0.0845], ["Ga", 0.8679, 0.4628, 0.0835], ["Ga", 0.1333, 0.0646, 0.2425], ["La", 0.7553, 0.3497, 0.4982], ["Ga", 0.5954, 0.6215, 0.781], ["O", 0.3342, 0.8352, 0.2054], ["O", 0.9259, 0.2066, 0.5719], ["O", 0.0799, 0.9182, 0.2604], ["O", 0.6654, 0.8639, 0.0709], ["Ga", 0.4319, 0.354, 0.6095], ["O", 0.2966, 0.1251, 0.8768], ["O", 0.6612, 0.1456, 0.0958], ["Ga", 0.9421, 0.6915, 0.0819], ["Ga", 0.3913, 0.0051, 0.8493], ["O", 0.0655, 0.9826, 0.8405]]}, "run_times": ["r²SCAN and HSE06 on the channel in our DFT code, 2 runs (3 to 12 atoms): 22 to 28 s each on 16 vCPUs (AMD EPYC, Intel Xeon).", "melt, quench and vibrations of the glass with PET-MAD, 6 runs (110 atoms): 2,266 to 2,457 s each on 4 vCPUs (AMD EPYC).", "r²SCAN relaxation of the glass in our DFT code, 6 runs (110 atoms): 172 to 294 s each on 16 vCPUs (AMD EPYC, Intel Xeon).", "levels of the glass in our DFT code, once with HSE06 and twice with dielectric-dependent PBE0, 6 runs (110 atoms): 344 to 837 s each on 16 vCPUs (AMD EPYC, Intel Xeon).", "melt and quench of the film with PET-MAD, 16 runs (137 atoms): 1,818 to 2,913 s each on 4 vCPUs (AMD EPYC).", "relaxation of the sheet on the film with PET-MAD and D3, 16 runs (173 atoms): 175 to 677 s each on 4 vCPUs (AMD EPYC, Intel Xeon).", "r²SCAN+rVV10 relaxation of the stack in our DFT code, 16 runs (173 atoms): 71 to 348 s each on 16 vCPUs (AMD EPYC, Intel Xeon)."]}